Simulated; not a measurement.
{"formula": "LiCa2Br5", "space_group": "Cmcm", "property": "spin–orbit splittings at the band edges", "method": {"name": "r²SCAN with spin–orbit coupling", "program": "dft", "known_error": "In our tests on 11 semiconductors with no atom heavier than tellurium, r²SCAN's split-off energies were typically 5% under the measured ones (in Carrier and Wei, arXiv:cond-mat/0403409), while its gaps are usually too narrow, and its spin splittings have had only one test against measurement (Sakano et al., arXiv:1205.3005)."}, "notes": ["The bands, and so the gap, were made self-consistent with spin–orbit coupling, with no atom moved.", "The crystal has an inversion, which with time reversal keeps every level twofold, so no band's spins are split.", "Coordinates of k are in the reciprocal axes of the conventional cell.", "The remaining notes are on the crystal's structure and ground state.", "The gap of a halide in r²SCAN+rVV10 is typically 25 to 35% too narrow, by our tests."], "structure": {"cell": {"a": 5.687, "b": 13.344, "c": 13.788}, "sites": [["Li", "4c", 0, 0.1948, 0.25], ["Ca", "8f", 0, 0.1463, 0.5645], ["Br", "4c", 0, 0.7491, 0.25], ["Br", "8f", 0, 0.0555, 0.1221], ["Br", "8f", 0, 0.3264, 0.0644]], "relaxed_in": "r²SCAN+rVV10", "starting_structure": "a calculated one from the Alexandria database"}, "values": {"r²SCAN_gap_without_the_coupling_eV": 5.11, "r²SCAN_gap_with_the_coupling_eV": 5.05, "valence_top_at": "Γ", "conduction_bottom_at": "zone-boundary point k = (0, 1, 0)", "valence_spin_splitting_meV": 0, "valence_spin_splitting_coefficient_α_eV_Å": 0, "conduction_spin_splitting_meV": 0, "conduction_spin_splitting_coefficient_α_eV_Å": 0}, "ground_state": {"method": "r²SCAN+rVV10", "program": "dft", "energy_above_hull_meV_per_atom": 64, "magnetic_order": "none"}, "notes_on_the_results": {"notes": ["Without the coupling, neither edge is a threefold level that lies clear of the other bands, so no split-off energy is given."]}, "run_times": {"this_property": ["r²SCAN single point, 2 runs (16 atoms): 6 s (16 k-points) and 14 s (80 k-points) on 4 vCPUs (Intel Xeon).", "r²SCAN single point with band energies (16 atoms, 16 k-points, bands at 44 k-points): 8 s on 16 vCPUs (Intel Xeon).", "r²SCAN single point with band energies (16 atoms, 16 k-points, bands at 22 k-points): 9 s on 4 vCPUs (AMD EPYC).", "r²SCAN+SOC single point with band energies (16 atoms, 16 k-points, with a search for the band edges over many further k-points): 15 s on 16 vCPUs (Intel Xeon).", "Together these used 8.1 vCPU-minutes."]}}